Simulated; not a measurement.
{"formula": "CsSb2Cl7", "space_group": "P-1", "property": "electric field gradients and quadrupole couplings", "method": {"name": "r²SCAN+rVV10", "program": "dft", "known_error": "In our tests on 74 crystals, 83 quadrupole couplings of various elements lay typically 10% from the measured ones, and within 25% four times in five, though small ones can be far off."}, "notes": ["The gradients are for atoms at rest. Vzz is the tensor's principal value of largest size. A coupling is the size of eQVzz/h, for the isotope's tabulated quadrupole moment Q (Stone, IAEA, INDC(NDS)-0833, 2021). A site's number counts its element's sites in the structure's order.", "Spin–orbit coupling is left out, which can move the gradients at and beside Sb. In our tests it moved some heavy elements' by next to nothing, and Bi's in Bi₂Se₃ by over half.", "The remaining notes are on the crystal's structure and ground state.", "The gap of a halide in r²SCAN+rVV10 is typically 25 to 35% too narrow, by our tests."], "caution": "The crystal's structure or ground state is in some doubt; see the notes after the results.", "structure": {"cell": {"a": 6.913, "b": 9.14, "c": 10.586, "alpha": 78.6, "beta": 75.57, "gamma": 73.34}, "sites": [["Cs", "2i", 0.0844, 0.1693, 0.1583], ["Sb", "2i", 0.2876, 0.6387, 0.161], ["Sb", "2i", 0.4641, 0.2633, 0.5], ["Cl", "2i", 0.0801, 0.2493, 0.8059], ["Cl", "2i", 0.2528, 0.5015, 0.9918], ["Cl", "2i", 0.1832, 0.385, 0.3553], ["Cl", "2i", 0.2338, 0.8327, 0.3729], ["Cl", "2i", 0.3652, 0.9284, 0.6464], ["Cl", "2i", 0.3393, 0.5633, 0.6421], ["Cl", "2i", 0.3475, 0.8578, 0.9915]], "relaxed_in": "r²SCAN+rVV10", "starting_structure": "a guess, made by putting other elements into another crystal's structure, and relaxing or resizing it with learned potentials"}, "values": {"sites": {"Cs": {"Vzz_1e21_V_per_m2": -1.84, "asymmetry": 0.79, "isotope": "133Cs", "quadrupole_coupling_size_MHz": 0.153, "highest_NQR_line_MHz": 0.031}, "Sb1": {"Vzz_1e21_V_per_m2": -18.4, "asymmetry": 0.24, "isotope": "121Sb", "quadrupole_coupling_size_MHz": 242, "highest_NQR_line_MHz": 71.7}, "Sb2": {"Vzz_1e21_V_per_m2": -18.3, "asymmetry": 0.3, "isotope": "121Sb", "quadrupole_coupling_size_MHz": 241, "highest_NQR_line_MHz": 71.0}, "Cl1": {"Vzz_1e21_V_per_m2": 19.8, "asymmetry": 0.05, "Vzz_axis": "towards a neighbouring Sb", "isotope": "35Cl", "quadrupole_coupling_size_MHz": 39.1, "highest_NQR_line_MHz": 19.6}, "Cl2": {"Vzz_1e21_V_per_m2": 16.2, "asymmetry": 0.09, "Vzz_axis": "towards a neighbouring Sb", "isotope": "35Cl", "quadrupole_coupling_size_MHz": 31.9, "highest_NQR_line_MHz": 16.0}, "Cl3": {"Vzz_1e21_V_per_m2": 10.1, "asymmetry": 0.65, "Vzz_axis": "at 15° to its shortest bond (to Sb)", "isotope": "35Cl", "quadrupole_coupling_size_MHz": 20.0, "highest_NQR_line_MHz": 10.7}, "Cl4": {"Vzz_1e21_V_per_m2": 10.9, "asymmetry": 0.62, "Vzz_axis": "towards a neighbouring Sb", "isotope": "35Cl", "quadrupole_coupling_size_MHz": 21.5, "highest_NQR_line_MHz": 11.4}, "Cl5": {"Vzz_1e21_V_per_m2": 19.0, "asymmetry": 0.14, "Vzz_axis": "towards a neighbouring Sb", "isotope": "35Cl", "quadrupole_coupling_size_MHz": 37.5, "highest_NQR_line_MHz": 18.8}, "Cl6": {"Vzz_1e21_V_per_m2": 18.6, "asymmetry": 0.26, "Vzz_axis": "towards a neighbouring Sb", "isotope": "35Cl", "quadrupole_coupling_size_MHz": 36.8, "highest_NQR_line_MHz": 18.6}, "Cl7": {"Vzz_1e21_V_per_m2": 15.9, "asymmetry": 0.04, "Vzz_axis": "towards a neighbouring Sb", "isotope": "35Cl", "quadrupole_coupling_size_MHz": 31.5, "highest_NQR_line_MHz": 15.8}}}, "ground_state": {"method": "r²SCAN+rVV10", "program": "dft", "energy_above_hull_meV_per_atom": 5, "magnetic_order": "none"}, "notes_on_the_results": {"notes": ["By Löwdin's projections, Cl1's p orbital along the axis of Vzz holds 1.56 electrons, and the two across it 1.92 each on average; Cl5's p orbital along the axis of Vzz holds 1.56 electrons, and the two across it 1.91 each on average; Cl6's p orbital along the axis of Vzz holds 1.56 electrons, and the two across it 1.91 each on average. These counts move charge from anions to cations, so they compare only between sites with like neighbours, and to about 0.03 electron. In our tests such counts followed large changes of a gradient, but not always those of about 10%.", "The remaining notes are on the crystal's structure and ground state.", "The crystal's relaxation moved far from the starting structure."]}, "run_times": {"this_property": ["r²SCAN+rVV10 single point with electric field gradients (20 atoms, 72 k-points): 15 s on 16 vCPUs (AMD EPYC).", "r²SCAN+rVV10 single point (20 atoms, 72 k-points): 30 s on 16 vCPUs (Intel Xeon).", "Together these used 12 vCPU-minutes."]}}